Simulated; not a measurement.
{"series": "Core levels after adsorption of AcOH on the bare nonpolar faces of hexagonal semiconductors", "what_changes": "the compound", "about": "These values are gathered from the members' own records, and the series may have further members that aren't given here. A pair of members is compared in the methods that have both. The methods disagree on it if two put it in opposite orders, each by more than any stated margin, and it's otherwise too close to tell if one is within that margin. Signs are counted likewise. A percentage is null where the mean size is within the margin. Agreement between methods doesn't show that they're right.", "quantities": [{"quantity": "O 1s binding energy from the clean face's vacuum level, in eV", "methods_and_checks": ["Plane-wave PAW DFT in VASP 6.6.1, as the difference of total energies with and without a core hole, corrected on a surface for the hole's periodic images. Each functional takes the same structure, which r²SCAN+rVV10 in our DFT code relaxed, mostly from a learned potential's proposal. Each element's binding energies are tied to one measured line, so the functionals' agreement on their size shows little, and it's their changes between members that test them. The runs have a frozen core, and on our test molecules r²SCAN's 2p shifts of Al, Si, P and S were on average 6 to 7% larger than all-electron PySCF's, by up to 0.6 eV, and some metals' were off by as large a share or more. A small shift whose initial- and final-state parts nearly cancel can be off by a larger one. A member with unlike atoms of an element gives the sort that its note names. Unless the quantity names an element, that atom can be of another element from one member to the next, as the one that binds comes first. Outside metals each face has its own zero, its vacuum level, so a change of binding energy between faces includes that of their potentials, and spectra wouldn't show it as it stands. Members can differ in their site and coverage, and their own records have the known errors."], "members": [{"member": "bare 4H-SiC(11-20)", "note": "1s of O in AcOH, bonded to C, and to Si of the surface", "r²SCAN": 536.8, "HSE06": 536.74, "PBEsol": 536.91}, {"member": "bare AlN(10-10)", "note": "1s of O in AcOH, bonded to C, and to Al of the surface; its sort is unchecked against measurements", "r²SCAN": 535.26, "HSE06": 535.2, "PBEsol": 535.4}, {"member": "bare GaN(10-10)", "note": "1s of O in AcOH, bonded to C, and to Ga of the surface; its sort is unchecked against measurements", "r²SCAN": 535.19, "HSE06": 535.13, "PBEsol": 535.36}], "agreement": {"margin": 0.1, "all methods": {"on_each_member's_sign": {"agree": 3, "disagree": 0}, "on_each_pair's_order": {"agree": 2, "disagree": 0, "too_close_to_tell": 1}}, "HSE06 against r²SCAN": {"on_each_member's_sign": {"agree": 3, "disagree": 0}, "on_each_pair's_order": {"agree": 2, "disagree": 0, "too_close_to_tell": 1}, "mean_difference": -0.06, "mean_absolute_difference_as_percent_of_the_mean_size": 0.0, "mean_absolute_difference_in_changes_between_members_as_percent_of_their_mean_size": 0.0}, "PBEsol against r²SCAN": {"on_each_member's_sign": {"agree": 3, "disagree": 0}, "on_each_pair's_order": {"agree": 2, "disagree": 0, "too_close_to_tell": 1}, "mean_difference": 0.14, "mean_absolute_difference_as_percent_of_the_mean_size": 0.0, "mean_absolute_difference_in_changes_between_members_as_percent_of_their_mean_size": 3.7}}}, {"quantity": "shift from free AcOH's O bonded to C, in eV", "methods_and_checks": ["Plane-wave PAW DFT in VASP 6.6.1, as the difference of total energies with and without a core hole, corrected on a surface for the hole's periodic images. Each functional takes the same structure, which r²SCAN+rVV10 in our DFT code relaxed, mostly from a learned potential's proposal. Each element's binding energies are tied to one measured line, so the functionals' agreement on their size shows little, and it's their changes between members that test them. The runs have a frozen core, and on our test molecules r²SCAN's 2p shifts of Al, Si, P and S were on average 6 to 7% larger than all-electron PySCF's, by up to 0.6 eV, and some metals' were off by as large a share or more. A small shift whose initial- and final-state parts nearly cancel can be off by a larger one. A member with unlike atoms of an element gives the sort that its note names. Unless the quantity names an element, that atom can be of another element from one member to the next, as the one that binds comes first. Outside metals each face has its own zero, its vacuum level, so a change of binding energy between faces includes that of their potentials, and spectra wouldn't show it as it stands. Members can differ in their site and coverage, and their own records have the known errors."], "members": [{"member": "bare 4H-SiC(11-20)", "note": "1s of O in AcOH, bonded to C, and to Si of the surface; counted from free AcOH's O bonded to C", "HSE06": -1.46, "PBEsol": -1.35}, {"member": "bare AlN(10-10)", "note": "1s of O in AcOH, bonded to C, and to Al of the surface; counted from free AcOH's O bonded to C; its sort is unchecked against measurements", "HSE06": -3.0, "PBEsol": -2.86}, {"member": "bare GaN(10-10)", "note": "1s of O in AcOH, bonded to C, and to Ga of the surface; counted from free AcOH's O bonded to C; its sort is unchecked against measurements", "HSE06": -3.07, "PBEsol": -2.9}]}, {"quantity": "C 1s binding energy from the clean face's vacuum level, in eV", "methods_and_checks": ["Plane-wave PAW DFT in VASP 6.6.1, as the difference of total energies with and without a core hole, corrected on a surface for the hole's periodic images. Each functional takes the same structure, which r²SCAN+rVV10 in our DFT code relaxed, mostly from a learned potential's proposal. Each element's binding energies are tied to one measured line, so the functionals' agreement on their size shows little, and it's their changes between members that test them. The runs have a frozen core, and on our test molecules r²SCAN's 2p shifts of Al, Si, P and S were on average 6 to 7% larger than all-electron PySCF's, by up to 0.6 eV, and some metals' were off by as large a share or more. A small shift whose initial- and final-state parts nearly cancel can be off by a larger one. A member with unlike atoms of an element gives the sort that its note names. Unless the quantity names an element, that atom can be of another element from one member to the next, as the one that binds comes first. Outside metals each face has its own zero, its vacuum level, so a change of binding energy between faces includes that of their potentials, and spectra wouldn't show it as it stands. Members can differ in their site and coverage, and their own records have the known errors."], "members": [{"member": "bare 4H-SiC(11-20)", "note": "1s of C in AcOH, bonded to 2 O and C, and to C of the surface", "r²SCAN": 293.48, "HSE06": 293.59, "PBEsol": 293.47}, {"member": "bare AlN(10-10)", "note": "1s of C in AcOH, bonded to 2 O and C, and to N of the surface; its sort is unchecked against measurements", "r²SCAN": 292.64, "HSE06": 292.72, "PBEsol": 292.67}, {"member": "bare GaN(10-10)", "note": "1s of C in AcOH, bonded to 2 O and C, and to N of the surface; its sort is unchecked against measurements", "r²SCAN": 292.63, "HSE06": 292.7, "PBEsol": 292.66}], "agreement": {"margin": 0.1, "all methods": {"on_each_member's_sign": {"agree": 3, "disagree": 0}, "on_each_pair's_order": {"agree": 2, "disagree": 0, "too_close_to_tell": 1}}, "HSE06 against r²SCAN": {"on_each_member's_sign": {"agree": 3, "disagree": 0}, "on_each_pair's_order": {"agree": 2, "disagree": 0, "too_close_to_tell": 1}, "mean_difference": 0.0867, "mean_absolute_difference_as_percent_of_the_mean_size": 0.0, "mean_absolute_difference_in_changes_between_members_as_percent_of_their_mean_size": 4.7}, "PBEsol against r²SCAN": {"on_each_member's_sign": {"agree": 3, "disagree": 0}, "on_each_pair's_order": {"agree": 2, "disagree": 0, "too_close_to_tell": 1}, "mean_difference": 0.0167, "mean_absolute_difference_as_percent_of_the_mean_size": 0.0, "mean_absolute_difference_in_changes_between_members_as_percent_of_their_mean_size": 4.7}}}, {"quantity": "shift from free AcOH's C bonded to 2 O and C, in eV", "methods_and_checks": ["Plane-wave PAW DFT in VASP 6.6.1, as the difference of total energies with and without a core hole, corrected on a surface for the hole's periodic images. Each functional takes the same structure, which r²SCAN+rVV10 in our DFT code relaxed, mostly from a learned potential's proposal. Each element's binding energies are tied to one measured line, so the functionals' agreement on their size shows little, and it's their changes between members that test them. The runs have a frozen core, and on our test molecules r²SCAN's 2p shifts of Al, Si, P and S were on average 6 to 7% larger than all-electron PySCF's, by up to 0.6 eV, and some metals' were off by as large a share or more. A small shift whose initial- and final-state parts nearly cancel can be off by a larger one. A member with unlike atoms of an element gives the sort that its note names. Unless the quantity names an element, that atom can be of another element from one member to the next, as the one that binds comes first. Outside metals each face has its own zero, its vacuum level, so a change of binding energy between faces includes that of their potentials, and spectra wouldn't show it as it stands. Members can differ in their site and coverage, and their own records have the known errors."], "members": [{"member": "bare 4H-SiC(11-20)", "note": "1s of C in AcOH, bonded to 2 O and C, and to C of the surface; counted from free AcOH's C bonded to 2 O and C", "r²SCAN": -1.78, "HSE06": -1.89, "PBEsol": -1.7}, {"member": "bare AlN(10-10)", "note": "1s of C in AcOH, bonded to 2 O and C, and to N of the surface; counted from free AcOH's C bonded to 2 O and C; its sort is unchecked against measurements", "r²SCAN": -2.62, "HSE06": -2.76, "PBEsol": -2.5}, {"member": "bare GaN(10-10)", "note": "1s of C in AcOH, bonded to 2 O and C, and to N of the surface; counted from free AcOH's C bonded to 2 O and C; its sort is unchecked against measurements", "r²SCAN": -2.63, "HSE06": -2.77, "PBEsol": -2.5}], "agreement": {"margin": 0.1, "all methods": {"on_each_member's_sign": {"agree": 3, "disagree": 0}, "on_each_pair's_order": {"agree": 2, "disagree": 0, "too_close_to_tell": 1}}, "HSE06 against r²SCAN": {"on_each_member's_sign": {"agree": 3, "disagree": 0}, "on_each_pair's_order": {"agree": 2, "disagree": 0, "too_close_to_tell": 1}, "mean_difference": -0.13, "mean_absolute_difference_as_percent_of_the_mean_size": 5.5, "mean_absolute_difference_in_changes_between_members_as_percent_of_their_mean_size": 3.5}, "PBEsol against r²SCAN": {"on_each_member's_sign": {"agree": 3, "disagree": 0}, "on_each_pair's_order": {"agree": 2, "disagree": 0, "too_close_to_tell": 1}, "mean_difference": 0.11, "mean_absolute_difference_as_percent_of_the_mean_size": 4.7, "mean_absolute_difference_in_changes_between_members_as_percent_of_their_mean_size": 5.9}}}, {"quantity": "shift from free AcOH's O bonded to H and C, in eV", "methods_and_checks": ["Plane-wave PAW DFT in VASP 6.6.1, as the difference of total energies with and without a core hole, corrected on a surface for the hole's periodic images. Each functional takes the same structure, which r²SCAN+rVV10 in our DFT code relaxed, mostly from a learned potential's proposal. Each element's binding energies are tied to one measured line, so the functionals' agreement on their size shows little, and it's their changes between members that test them. The runs have a frozen core, and on our test molecules r²SCAN's 2p shifts of Al, Si, P and S were on average 6 to 7% larger than all-electron PySCF's, by up to 0.6 eV, and some metals' were off by as large a share or more. A small shift whose initial- and final-state parts nearly cancel can be off by a larger one. A member with unlike atoms of an element gives the sort that its note names. Unless the quantity names an element, that atom can be of another element from one member to the next, as the one that binds comes first. Outside metals each face has its own zero, its vacuum level, so a change of binding energy between faces includes that of their potentials, and spectra wouldn't show it as it stands. Members can differ in their site and coverage, and their own records have the known errors."], "members": [{"member": "bare 4H-SiC(11-20)", "note": "1s of O in AcOH, bonded to H and C; counted from free AcOH's O bonded to H and C", "r²SCAN": -2.25, "HSE06": -2.26, "PBEsol": -2.22}, {"member": "bare AlN(10-10)", "note": "1s of O in AcOH, bonded to H and C; counted from free AcOH's O bonded to H and C; its sort is unchecked against measurements", "r²SCAN": -3.84, "HSE06": -3.89, "PBEsol": -3.77}, {"member": "bare GaN(10-10)", "note": "1s of O in AcOH, bonded to H and C; counted from free AcOH's O bonded to H and C; its sort is unchecked against measurements", "r²SCAN": -3.69, "HSE06": -3.76, "PBEsol": -3.63}], "agreement": {"margin": 0.1, "all methods": {"on_each_member's_sign": {"agree": 3, "disagree": 0}, "on_each_pair's_order": {"agree": 3, "disagree": 0}}, "HSE06 against r²SCAN": {"on_each_member's_sign": {"agree": 3, "disagree": 0}, "on_each_pair's_order": {"agree": 3, "disagree": 0}, "mean_difference": -0.0433, "mean_absolute_difference_as_percent_of_the_mean_size": 1.3, "mean_absolute_difference_in_changes_between_members_as_percent_of_their_mean_size": 3.8}, "PBEsol against r²SCAN": {"on_each_member's_sign": {"agree": 3, "disagree": 0}, "on_each_pair's_order": {"agree": 3, "disagree": 0}, "mean_difference": 0.0533, "mean_absolute_difference_as_percent_of_the_mean_size": 1.6, "mean_absolute_difference_in_changes_between_members_as_percent_of_their_mean_size": 2.5}}}, {"quantity": "shift from free AcOH's C bonded to 3 H and C, in eV", "methods_and_checks": ["Plane-wave PAW DFT in VASP 6.6.1, as the difference of total energies with and without a core hole, corrected on a surface for the hole's periodic images. Each functional takes the same structure, which r²SCAN+rVV10 in our DFT code relaxed, mostly from a learned potential's proposal. Each element's binding energies are tied to one measured line, so the functionals' agreement on their size shows little, and it's their changes between members that test them. The runs have a frozen core, and on our test molecules r²SCAN's 2p shifts of Al, Si, P and S were on average 6 to 7% larger than all-electron PySCF's, by up to 0.6 eV, and some metals' were off by as large a share or more. A small shift whose initial- and final-state parts nearly cancel can be off by a larger one. A member with unlike atoms of an element gives the sort that its note names. Unless the quantity names an element, that atom can be of another element from one member to the next, as the one that binds comes first. Outside metals each face has its own zero, its vacuum level, so a change of binding energy between faces includes that of their potentials, and spectra wouldn't show it as it stands. Members can differ in their site and coverage, and their own records have the known errors."], "members": [{"member": "bare 4H-SiC(11-20)", "note": "1s of C in AcOH, bonded to 3 H and C; counted from free AcOH's C bonded to 3 H and C", "r²SCAN": -1.54, "HSE06": -1.54, "PBEsol": -1.54}, {"member": "bare AlN(10-10)", "note": "1s of C in AcOH, bonded to 3 H and C; counted from free AcOH's C bonded to 3 H and C; its sort is unchecked against measurements", "r²SCAN": -2.7, "HSE06": -2.75, "PBEsol": -2.67}, {"member": "bare GaN(10-10)", "note": "1s of C in AcOH, bonded to 3 H and C; counted from free AcOH's C bonded to 3 H and C; its sort is unchecked against measurements", "r²SCAN": -2.66, "HSE06": -2.71, "PBEsol": -2.62}], "agreement": {"margin": 0.1, "all methods": {"on_each_member's_sign": {"agree": 3, "disagree": 0}, "on_each_pair's_order": {"agree": 2, "disagree": 0, "too_close_to_tell": 1}}, "HSE06 against r²SCAN": {"on_each_member's_sign": {"agree": 3, "disagree": 0}, "on_each_pair's_order": {"agree": 2, "disagree": 0, "too_close_to_tell": 1}, "mean_difference": -0.0333, "mean_absolute_difference_as_percent_of_the_mean_size": 1.4, "mean_absolute_difference_in_changes_between_members_as_percent_of_their_mean_size": 4.3}, "PBEsol against r²SCAN": {"on_each_member's_sign": {"agree": 3, "disagree": 0}, "on_each_pair's_order": {"agree": 2, "disagree": 0, "too_close_to_tell": 1}, "mean_difference": 0.0233, "mean_absolute_difference_as_percent_of_the_mean_size": 1.0, "mean_absolute_difference_in_changes_between_members_as_percent_of_their_mean_size": 3.4}}}, {"quantity": "shift from the substrate's own line, of a surface atom that the species has changed, in eV", "methods_and_checks": ["Plane-wave PAW DFT in VASP 6.6.1, as the difference of total energies with and without a core hole, corrected on a surface for the hole's periodic images. Each functional takes the same structure, which r²SCAN+rVV10 in our DFT code relaxed, mostly from a learned potential's proposal. Each element's binding energies are tied to one measured line, so the functionals' agreement on their size shows little, and it's their changes between members that test them. The runs have a frozen core, and on our test molecules r²SCAN's 2p shifts of Al, Si, P and S were on average 6 to 7% larger than all-electron PySCF's, by up to 0.6 eV, and some metals' were off by as large a share or more. A small shift whose initial- and final-state parts nearly cancel can be off by a larger one. A member with unlike atoms of an element gives the sort that its note names. Unless the quantity names an element, that atom can be of another element from one member to the next, as the one that binds comes first. Outside metals each face has its own zero, its vacuum level, so a change of binding energy between faces includes that of their potentials, and spectra wouldn't show it as it stands. Members can differ in their site and coverage, and their own records have the known errors."], "members": [{"member": "bare 4H-SiC(11-20)", "note": "2p3/2 of surface Si bonded to 3 C, and to O of the species", "r²SCAN": 0.0, "HSE06": -0.01, "PBEsol": -0.02}, {"member": "bare AlN(10-10)", "note": "2p3/2 of surface Al bonded to 3 N, and to O of the species; its sort is unchecked against measurements", "r²SCAN": 0.54, "HSE06": 0.56, "PBEsol": 0.49}, {"member": "bare GaN(10-10)", "note": "2p3/2 of surface Ga bonded to 3 N, and to O of the species; its sort is unchecked against measurements", "r²SCAN": 0.34, "HSE06": 0.39, "PBEsol": 0.3}], "agreement": {"margin": 0.1, "all methods": {"on_each_member's_sign": {"agree": 2, "disagree": 0, "too_close_to_tell": 1}, "on_each_pair's_order": {"agree": 3, "disagree": 0}}, "HSE06 against r²SCAN": {"on_each_member's_sign": {"agree": 2, "disagree": 0, "too_close_to_tell": 1}, "on_each_pair's_order": {"agree": 3, "disagree": 0}, "mean_difference": 0.02, "mean_absolute_difference_as_percent_of_the_mean_size": 9.1, "mean_absolute_difference_in_changes_between_members_as_percent_of_their_mean_size": 11.1}, "PBEsol against r²SCAN": {"on_each_member's_sign": {"agree": 2, "disagree": 0, "too_close_to_tell": 1}, "on_each_pair's_order": {"agree": 3, "disagree": 0}, "mean_difference": -0.0367, "mean_absolute_difference_as_percent_of_the_mean_size": 12.5, "mean_absolute_difference_in_changes_between_members_as_percent_of_their_mean_size": 5.6}}}]}